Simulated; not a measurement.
{"formula": "La4NTeSe2", "space_group": "Cmcm", "property": "optical response and colour of a metal", "method": {"name": "r²SCAN+rVV10", "program": "dft", "known_error": "In our tests on 21 metals, its reflectance near 633 nm missed the measured one by 4 percentage points in the median, but by 19 to 28 in copper, TiN and AuAl₂, and in an earlier test by 38 in VN."}, "notes": ["The spectrum is that of independent particles, without local fields or spin–orbit coupling. The free electrons' damping isn't calculated, but taken as 0.1 eV. The transitions between bands are smeared by 0.1 eV, and their lifetimes, which would smooth peaks and dips, are left out.", "A reflectance is a flat surface's at normal incidence, and the colour is that of its mirror reflection in daylight. They and ε are means over polarisations. The film is free-standing and has that mean ε, and the sunlight is AM1.5G. The sphere is far smaller than the wavelength, and a value for a range is a mean over photon energy. The dip is the lowest clear local minimum from 390 to 750 nm, and its place is only rough.", "r²SCAN+rVV10 misplaces the f levels of La, so the transitions from or to them are unreliable.", "The lowest plasmon is taken as the first energy at which ε₁ rises through zero with an ε₂ under 2, or under 5 if that zero is sharp. The strongest peak of energy loss can lie far higher. Over 8 eV ε₁ often grazes zero, so the plasmon can be many eV wide, and another zero could have counted. Its energy hasn't been tested against measurement."], "values": {"unscreened_plasma_energy_of_free_electrons_eV": 2.19, "least_unscreened_plasma_energy_over_polarisations_eV": 1.66, "polarisation_of_plasmon_and_onset": "along b", "lowest_plasmon_eV": 12.02, "interband_onset_eV": null, "reflectance_percent": {"450 nm": 20, "550 nm": 17, "633 nm": 20, "650 nm": 21}, "permittivity_at_633_nm": {"ε1": 1.7, "ε2": 3.9}, "dip_in_reflectance": {"wavelength_nm": 540, "reflectance_percent": 17}, "interband_ε2": {"0.5 eV": 39, "0.75 eV": 26, "1 eV": 20, "1.25 eV": 8.4, "1.5 eV": 5.7, "2 eV": 3.8, "3 eV": 3.9, "5 eV": 7.1}, "colour_CIELAB": {"L*": 49, "a*": 6, "b*": -4, "C*": 7}, "sunlight_absorbed_by_an_opaque_piece_percent": 62, "daylight_through_a_10_nm_film_percent": 70, "width_of_hyperbolic_range_eV": 0.0, "absorption_of_a_small_sphere_in_water_um2_per_um3": {"400 to 700 nm": 14, "700 to 1350 nm": 18}, "mean_interband_ε2_from_800_to_2500_nm": 18}, "structure": {"cell": {"a": 4.187, "b": 14.229, "c": 15.279}, "sites": [["La", "4a", 0, 0, 0], ["La", "4c", 0, 0.4102, 0.25], ["La", "8f", 0, 0.2746, 0.6278], ["N", "4c", 0, 0.8215, 0.25], ["Te", "4c", 0, 0.0935, 0.25], ["Se", "8f", 0, 0.3613, 0.0574]], "relaxed_in": "r²SCAN+rVV10", "starting_structure": "a calculated one from the Alexandria database"}, "ground_state": {"method": "r²SCAN+rVV10", "program": "dft", "energy_above_hull_meV_per_atom": 72, "magnetic_order": "none"}, "notes_on_the_results": {"notes": ["The free electrons' plasma energy is 2.19 eV (2.3 along a, 2.5 along b and 1.7 along c). The plasmon is given for light polarised along b, where the crystal conducts best. That polarisation's ε₁ first rises through zero at 1.74 eV, but with an ε₂ of 3.9 that is too damped to count as a plasmon. With such a loss a zero counts only if its width is under a fifth of its energy, and this one's width is 0.98 eV. The lowest zero that is sharp, or has little loss, is the plasmon at 12.02 eV.", "Up to 8 eV, the mean ε₂ of the transitions between bands has a local peak of 8.2 at 5.5 eV. For light polarised along b, the ε₂ of the transitions between bands is already over 1 at 0.3 eV, the lowest energy that is looked at, so no onset is given. A clear window, in which it stays under 1 just above the plasmon, is looked for only where the plasmon lies under 5 eV.", "At 633 nm, depending on the polarisation, it reflects 17% along a, 18% along b and 27% along c, a contrast of 10 points.", "Between 0.5 and 5 eV, a small sphere of it in water absorbs with its most prominent peak at 1.50 eV, where its cross-section for each volume is 32 μm² per μm³ and ε is −2.7 + 2.9i for the polarisation that absorbs most. The sphere's plasmon needs ε₁ near −3.5 and a small ε₂.", "From 0.34 eV to 0.95 eV, ε₁ is negative for one polarisation and positive for another, and that is the widest of several such stretches. But to count as hyperbolic it has to be larger in size than ε₂ in both, and no such range is 0.05 eV wide. Within that stretch it comes nearest at 0.60 eV, where ε is −28 + 44i along a, −10 + 38i along b and 16 + 26i along c."]}, "run_times": {"this_property": ["r²SCAN+rVV10 single point with independent-particle optics (16 atoms, 225 k-points, 318 bands, k·p interpolation between the k-points): 6.1 min on 16 vCPUs (Intel Xeon)."]}}